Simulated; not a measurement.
{"formula": "Al2(B3O7)(OH)", "space_group": "Pnma", "property": "elastic stiffness", "method": {"name": "r²SCAN, from the stresses under strains of about 1% with the atoms relaxed, at 0 K", "program": "dft", "known_error": "In our tests of r²SCAN on semiconductors and insulators without moments, the bulk modulus was typically 6% from the measured one (167 crystals), and the shear modulus 4%, mostly too high (57)."}, "notes": ["The constants are the independent ones, in Voigt's notation, with x along a and y in the plane of a and b.", "The first three moduli are a polycrystal's, as Hill's means of Reuss's and Voigt's bounds, and they give the sound speeds and the Debye temperature. The hydrostatic bulk modulus is a single crystal's, in the limit of zero pressure. The minimum conductivity is Cahill's estimate of what vibrations alone would carry in the same solid fully disordered, at high temperature, and isn't the crystal's.", "An elastically stable crystal can still have unstable vibrations.", "The remaining notes are on the crystal's structure and ground state.", "The gap in r²SCAN is typically 20 to 30% too narrow, by our tests."], "caution": "Some of these results are doubtful; see the notes after them.", "values": {"bulk_modulus_GPa": 41.8, "shear_modulus_GPa": 23.0, "young_modulus_GPa": 58.3, "poisson_ratio": 0.27, "elastically_stable": true, "elastic_constants_GPa": {"C11": 30.1, "C12": 22.9, "C13": 35.1, "C22": 219, "C23": 44.6, "C33": 53.2, "C44": 53.2, "C55": 35.1, "C66": 30.0}, "density_g_per_cm3": 2.04, "hydrostatic_bulk_modulus_GPa": 27.2, "bulk_modulus_bounds_GPa": [27.2, 56.4], "shear_modulus_bounds_GPa": [9.0, 37.0], "universal_anisotropy_index": 17, "bulk_over_shear_modulus": 1.82, "young_moduli_along_x_y_z_GPa": [6.7, 176, 10.7], "linear_compressibilities_along_x_y_z_per_TPa": [51.6, 2.74, -17.5], "longitudinal_sound_speed_km_per_s": 5.95, "transverse_sound_speed_km_per_s": 3.36, "mean_sound_speed_km_per_s": 3.73, "debye_temperature_K": 479, "minimum_lattice_thermal_conductivity_W_per_m_K": 1.3}, "structure": {"cell": {"a": 7.526, "b": 10.529, "c": 8.831}, "sites": [["Al", "8d", 0.0603, 0.1147, 0.067], ["H", "4c", 0.3255, 0.25, 0.3126], ["B", "4c", 0.2674, 0.25, 0.8356], ["B", "8d", 0.2442, 0.0187, 0.7964], ["O", "4c", 0.178, 0.25, 0.9699], ["O", "4c", 0.4252, 0.25, 0.3815], ["O", "8d", 0.1179, 0.007, 0.9104], ["O", "8d", 0.1858, 0.6386, 0.2659], ["O", "8d", 0.2055, 0.0824, 0.2168]], "relaxed_in": "r²SCAN", "starting_structure": "a measured one from the Crystallography Open Database"}, "ground_state": {"method": "r²SCAN", "program": "dft", "energy_above_hull_meV_per_atom": 1, "magnetic_order": "none"}, "notes_on_the_results": {"notes": ["The crystal is so anisotropic that its polycrystal's moduli are only a rough guide."]}, "run_times": {"this_property": ["r²SCAN relaxation in a fixed cell for the elastic constants, 6 runs (56 atoms, 36 k-points): from 37 s (5 steps) to 1.9 min (7 steps) on 16 vCPUs, summing to 5.3 min.", "r²SCAN relaxation in a fixed cell for the elastic constants (56 atoms, 36 k-points, 6 steps): 4 s on one H100 GPU.", "Together these used 86 vCPU-minutes and 4 s of an H100."]}}